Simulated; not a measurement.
{"material": "amorphous Hf₀.₇B₀.₃O₁.₈₅ on monolayer WSe₂", "family": "amorphous insulators on monolayer channels", "design": {"channel": "WSe2", "host": "Hf", "guest": "B", "share": 0.3, "nitrogen": 0}, "what": "one periodic stack of amorphous Hf₀.₇B₀.₃O₁.₈₅ and monolayer WSe₂, with two interfaces", "formula": "Hf32W12B14H8O89Se24", "method": "A stack is periodic, with one perfect trigonal prismatic sheet of 12 formula units between the two faces of a film of the insulator. The film was melted and quenched alone by the learned potential PET-MAD, with every mass set to 25 u, and four hydrogens on each face, which extra anions balance (two H₂O in an oxide). Restraints kept it within 21 Å, the anions apart, and each hydrogen on an anion near its face. That potential, with D3's dispersion, laid the sheet on the film and set the stack's height. Then r²SCAN+rVV10 relaxed its atoms for up to about eight steps at Γ, and r²SCAN at one other k-point lined up the sheet and the film's middle by the potentials at their atoms. The insulator's edges are medians over 6 cells of the glass alone, which PET-MAD quenched and r²SCAN relaxed. They are from PBE0 with 1/ε∞ of exact exchange, in one snapshot of PET-MAD's zero-point and 300 K vibrations. The sheet is cut from the 2H crystal, as r²SCAN+rVV10 relaxes that. Its edges are the free sheet's in HSE06, each moved as spin–orbit coupling moves r²SCAN's. The code is our DFT code, but for the crystal, the spin–orbit shifts and the glass's ε∞, which are VASP's.", "check_against_measurements": {"summary": "This method failed its check, against 20 barriers for holes by photoemission on MoS₂ and WS₂ of one or more layers. A change of insulator was 1.31 eV off (root mean square), where 0.5 was allowed and predicting no change gives 1.28. The values were 1.0 eV off, and the worst, one each of TiO₂ and ZnO, 2.5 eV. Three changes of channel on silica were 0.95 eV off, against 0.57. Six conduction edges by internal photoemission were from 0.4 eV too low to 1.4 eV too high. These figures are from before hydrogen was tethered to the anions in the melt. The channel's gap, which the barrier for electrons subtracts, is unchecked, as are the density, the permittivity and the bonds.", "properties": {}}, "caveats": ["The barriers rest on the dipoles of the film's faces, which the potential and the assumed amount of hydrogen set, and the standard errors leave that out. The potential feels no long-range field, and nothing keeps a film unpolarised. So a stack's barriers are for the film's middle, between faces whose own can differ by 2 eV. An insulator that is grown on a sheet may meet it quite differently, and its screening of the sheet's gap isn't included.", "A stack has a gap if r²SCAN gives it over 0.3 eV at its one k-point. The others are averaged in, and the mean is unsound if they are the majority.", "By our own rule, a cell is partly crystallised if its cations' strongest Bragg peak is over half a perfect crystal's. Glassy ones have 0.15 to 0.4 of it, and some lie between.", "The hybrid's gaps of these glasses can miss those of real films by about 2 eV either way. Silica's is 9.9 eV against a measured 8.9 (Afanas'ev and Stesmans, 2000).", "The quick quench leaves defects in some films, such as molecules of water, or silicon with under four anions."], "this_stack": {"electron_barrier_ev": 1.466, "hole_barrier_ev": 3.587, "r2scan_gap_at_one_k_point_ev": 2.307}, "mean_of_all_stacks": {"electron_barrier_ev": 1.556, "hole_barrier_ev": 3.497, "percent_with_a_gap": 100.0}, "partly_crystallised": false, "strongest_bragg_peak_of_the_cations": 0.249, "closest_pair_across_without_hydrogen": {"atoms": "Se–B", "angstrom": 2.81}, "hydrogens_on_no_anion": 0, "quench_ps": 13.8, "structure_from_learned_potential": {"lattice_angstrom": [[11.424, 0.0, 0.0], [-5.712, 9.894, 0.0], [0.0, 0.0, 24.767]], "sites_fractional": [["W", 0.1567, 0.6639, 0.0705], ["Se", 0.8237, 0.3309, 0.0039], ["Se", 0.8241, 0.3312, 0.138], ["W", 0.3232, 0.9976, 0.0714], ["Se", 0.9907, 0.6645, 0.0034], ["Se", 0.9909, 0.6641, 0.1382], ["W", 0.1568, 0.1632, 0.0707], ["Se", 0.8256, 0.8317, 0.0029], ["Se", 0.8228, 0.8296, 0.1375], ["W", 0.3226, 0.4965, 0.0692], ["Se", 0.9907, 0.1637, 0.0033], ["Se", 0.9901, 0.1639, 0.1378], ["W", 0.4907, 0.8312, 0.0699], ["Se", 0.1559, 0.4973, 0.0027], ["Se", 0.1572, 0.4968, 0.1369], ["W", 0.4905, 0.3305, 0.0707], ["Se", 0.1577, 0.9969, 0.0036], ["Se", 0.1565, 0.9974, 0.1385], ["W", 0.6582, 0.6639, 0.0694], ["Se", 0.3237, 0.3289, 0.0029], ["Se", 0.3236, 0.3321, 0.137], ["W", 0.8241, 0.9971, 0.0706], ["Se", 0.4906, 0.6643, 0.0023], ["Se", 0.4899, 0.6627, 0.1351], ["W", 0.6569, 0.1642, 0.0711], ["Se", 0.3236, 0.8317, 0.0034], ["Se", 0.3243, 0.8301, 0.1377], ["W", 0.8242, 0.4981, 0.0708], ["Se", 0.4895, 0.1629, 0.0045], ["Se", 0.4907, 0.1648, 0.1384], ["W", 0.9908, 0.8307, 0.0709], ["Se", 0.6574, 0.496, 0.0029], ["Se", 0.6574, 0.4987, 0.1373], ["W", 0.9903, 0.3305, 0.0704], ["Se", 0.6579, 0.9983, 0.0036], ["Se", 0.6567, 0.9967, 0.1375], ["O", 0.0115, 0.0186, 0.4189], ["O", 0.0241, 0.0692, 0.6189], ["Hf", 0.4935, 0.3954, 0.2905], ["O", 0.9014, 0.7993, 0.6985], ["Hf", 0.2188, 0.1412, 0.3424], ["O", 0.1426, 0.9293, 0.6513], ["O", 0.6392, 0.1596, 0.9032], ["O", 0.8958, 0.4675, 0.3078], ["O", 0.5629, 0.4881, 0.3644], ["Hf", 0.3083, 0.1411, 0.8164], ["O", 0.1811, 0.4266, 0.3194], ["O", 0.2807, 0.2361, 0.5393], ["O", 0.5938, 0.7439, 0.5359], ["B", 0.1141, 0.0028, 0.4396], ["Hf", 0.4558, 0.947, 0.5748], ["O", 0.4311, 0.0536, 0.4641], ["B", 0.9763, 0.6037, 0.2956], ["O", 0.4497, 0.8641, 0.7541], ["O", 0.0983, 0.9658, 0.3083], ["Hf", 0.6148, 0.0587, 0.4367], ["B", 0.4513, 0.8194, 0.3887], ["Hf", 0.3594, 0.3822, 0.6048], ["O", 0.2141, 0.0624, 0.7414], ["O", 0.34, 0.8186, 0.5125], ["O", 0.5121, 0.8336, 0.441], ["O", 0.7373, 0.7861, 0.6063], ["O", 0.3561, 0.495, 0.5407], ["Hf", 0.9777, 0.2218, 0.6383], ["Hf", 0.9234, 0.8277, 0.3324], ["Hf", 0.7757, 0.257, 0.539], ["Hf", 0.2404, 0.7042, 0.7718], ["O", 0.6827, 0.3036, 0.8281], ["O", 0.6048, 0.7579, 0.7094], ["O", 0.1048, 0.7315, 0.7352], ["Hf", 0.2229, 0.6128, 0.3406], ["O", 0.2033, 0.9974, 0.403], ["Hf", 0.1543, 0.0348, 0.5766], ["Hf", 0.1887, 0.5743, 0.62], ["O", 0.6543, 0.0883, 0.7578], ["O", 0.6456, 0.2521, 0.4795], ["O", 0.6955, 0.7226, 0.3434], ["O", 0.2474, 0.2725, 0.8225], ["O", 0.1425, 0.9876, 0.4915], ["Hf", 0.3426, 0.0706, 0.6804], ["O", 0.9842, 0.2548, 0.8081], ["O", 0.168, 0.984, 0.8563], ["Hf", 0.2518, 0.8745, 0.4523], ["O", 0.377, 0.7238, 0.5947], ["B", 0.8097, 0.6978, 0.4443], ["O", 0.7879, 0.3958, 0.7063], ["O", 0.6746, 0.6449, 0.4336], ["O", 0.3363, 0.0363, 0.5686], ["O", 0.7761, 0.478, 0.4109], ["O", 0.5611, 0.7847, 0.2495], ["O", 0.4431, 0.0707, 0.7613], ["B", 0.6129, 0.6954, 0.5838], ["O", 0.5384, 0.2282, 0.6754], ["O", 0.796, 0.0767, 0.4408], ["O", 0.916, 0.9909, 0.7673], ["O", 0.1139, 0.6602, 0.2925], ["O", 0.8432, 0.9574, 0.3089], ["Hf", 0.6889, 0.3823, 0.6276], ["O", 0.8795, 0.9235, 0.5193], ["Hf", 0.9786, 0.6312, 0.538], ["Hf", 0.6351, 0.854, 0.3202], ["O", 0.3081, 0.2394, 0.2662], ["O", 0.1745, 0.3874, 0.6233], ["O", 0.9079, 0.7578, 0.4072], ["O", 0.0857, 0.5029, 0.5373], ["B", 0.6406, 0.6179, 0.3802], ["O", 0.078, 0.2053, 0.7118], ["Hf", 0.4756, 0.8003, 0.6752], ["O", 0.315, 0.8017, 0.3908], ["O", 0.0109, 0.5201, 0.6655], ["O", 0.077, 0.1872, 0.3106], ["O", 0.469, 0.338, 0.4644], ["O", 0.8408, 0.6985, 0.4998], ["Hf", 0.7055, 0.678, 0.6781], ["Hf", 0.1876, 0.3509, 0.7679], ["Hf", 0.5912, 0.3259, 0.4072], ["O", 0.0822, 0.5406, 0.3945], ["Hf", 0.9899, 0.1799, 0.4325], ["Hf", 0.6259, 0.2747, 0.7514], ["O", 0.2895, 0.1904, 0.6383], ["O", 0.6447, 0.3901, 0.2614], ["B", 0.5933, 0.2183, 0.8664], ["Hf", 0.0132, 0.715, 0.6666], ["O", 0.4438, 0.716, 0.3518], ["O", 0.4608, 0.1822, 0.8667], ["B", 0.0464, 0.4016, 0.5003], ["O", 0.2466, 0.7845, 0.841], ["O", 0.923, 0.3486, 0.4732], ["O", 0.4314, 0.2407, 0.349], ["O", 0.1149, 0.7021, 0.5987], ["Hf", 0.467, 0.2125, 0.5256], ["O", 0.3236, 0.6341, 0.2494], ["O", 0.8129, 0.5883, 0.6376], ["Hf", 0.4097, 0.6854, 0.5028], ["O", 0.6044, 0.9295, 0.6174], ["B", 0.8995, 0.39, 0.6804], ["O", 0.4003, 0.9365, 0.6557], ["B", 0.4549, 0.652, 0.2505], ["O", 0.5947, 0.1833, 0.5782], ["B", 0.0821, 0.3008, 0.3299], ["B", 0.9011, 0.821, 0.5291], ["O", 0.5342, 0.5897, 0.617], ["Hf", 0.0335, 0.0075, 0.7027], ["O", 0.5979, 0.4831, 0.7061], ["O", 0.2072, 0.2563, 0.4077], ["Hf", 0.7544, 0.9611, 0.5648], ["B", 0.5145, 0.0015, 0.7598], ["O", 0.1979, 0.5203, 0.79], ["O", 0.3612, 0.4134, 0.7171], ["O", 0.2875, 0.6478, 0.6911], ["Hf", 0.8898, 0.4056, 0.3842], ["O", 0.6334, 0.019, 0.5221], ["O", 0.9748, 0.2737, 0.3665], ["O", 0.5293, 0.3694, 0.5827], ["O", 0.8081, 0.446, 0.5522], ["O", 0.9892, 0.8202, 0.5665], ["O", 0.885, 0.1632, 0.5617], ["O", 0.1081, 0.3254, 0.4901], ["O", 0.8325, 0.0525, 0.6737], ["O", 0.8364, 0.3079, 0.6265], ["O", 0.0826, 0.7134, 0.475], ["O", 0.9142, 0.6801, 0.2901], ["O", 0.558, 0.9535, 0.3614], ["O", 0.4711, 0.5446, 0.2591], ["B", 0.4725, 0.4065, 0.7306], ["O", 0.6884, 0.2236, 0.3829], ["Hf", 0.3127, 0.3781, 0.4707], ["O", 0.3455, 0.5543, 0.443], ["O", 0.4706, 0.3138, 0.7674], ["O", 0.9412, 0.3091, 0.7084], ["Hf", 0.8549, 0.1158, 0.7498], ["H", 0.244, 0.2509, 0.2449], ["H", 0.9233, 0.0506, 0.3051], ["H", 0.7363, 0.4155, 0.2732], ["H", 0.3213, 0.7088, 0.232], ["H", 0.2177, 0.8461, 0.8541], ["H", 0.9735, 0.332, 0.8151], ["H", 0.7348, 0.1954, 0.8993], ["H", 0.0732, 0.9427, 0.8482]]}, "structure_after_r2scan": {"lattice_angstrom": [[11.424, 0.0, 0.0], [-5.712, 9.894, 0.0], [0.0, 0.0, 24.767]], "sites_fractional": [["W", 0.1287, 0.653, 0.074], ["Se", 0.7958, 0.3203, 0.0071], ["Se", 0.7954, 0.3201, 0.1418], ["W", 0.2949, 0.9867, 0.0745], ["Se", 0.962, 0.6534, 0.0067], ["Se", 0.9622, 0.653, 0.1416], ["W", 0.128, 0.1523, 0.074], ["Se", 0.7966, 0.8209, 0.0063], ["Se", 0.7948, 0.8191, 0.1415], ["W", 0.2938, 0.486, 0.0729], ["Se", 0.9615, 0.1531, 0.0067], ["Se", 0.9617, 0.1529, 0.1416], ["W", 0.4623, 0.8211, 0.0734], ["Se", 0.1273, 0.4865, 0.006], ["Se", 0.1289, 0.4866, 0.1415], ["W", 0.4618, 0.3197, 0.0738], ["Se", 0.1289, 0.9863, 0.0066], ["Se", 0.1282, 0.9866, 0.142], ["W", 0.6297, 0.6532, 0.073], ["Se", 0.2946, 0.3186, 0.0061], ["Se", 0.2945, 0.3207, 0.1405], ["W", 0.7949, 0.9863, 0.0742], ["Se", 0.4621, 0.6538, 0.0057], ["Se", 0.4621, 0.6526, 0.1387], ["W", 0.6285, 0.1535, 0.0741], ["Se", 0.2949, 0.8207, 0.0064], ["Se", 0.2956, 0.8195, 0.1415], ["W", 0.7953, 0.4866, 0.0742], ["Se", 0.4611, 0.1525, 0.0069], ["Se", 0.4622, 0.1538, 0.1418], ["W", 0.9624, 0.8202, 0.0742], ["Se", 0.6288, 0.4855, 0.0061], ["Se", 0.6283, 0.4871, 0.141], ["W", 0.9623, 0.3203, 0.0742], ["Se", 0.6293, 0.9874, 0.0065], ["Se", 0.6284, 0.987, 0.1414], ["O", 0.0365, 0.0257, 0.4259], ["O", 0.0139, 0.0623, 0.6178], ["Hf", 0.5099, 0.4002, 0.2887], ["O", 0.9044, 0.7986, 0.6991], ["Hf", 0.2383, 0.1446, 0.3428], ["O", 0.1438, 0.9304, 0.6486], ["O", 0.625, 0.1568, 0.9034], ["O", 0.9199, 0.4708, 0.305], ["O", 0.5761, 0.495, 0.3624], ["Hf", 0.2946, 0.1373, 0.8145], ["O", 0.2002, 0.4273, 0.3214], ["O", 0.2859, 0.2367, 0.5361], ["O", 0.6088, 0.7358, 0.5357], ["B", 0.1395, 0.0086, 0.4432], ["Hf", 0.4789, 0.9769, 0.5675], ["O", 0.4435, 0.0443, 0.4823], ["B", 0.0017, 0.6077, 0.294], ["O", 0.4449, 0.8646, 0.7501], ["O", 0.1173, 0.9642, 0.3132], ["Hf", 0.6383, 0.0661, 0.4375], ["B", 0.4706, 0.8269, 0.3914], ["Hf", 0.367, 0.3879, 0.6034], ["O", 0.2148, 0.0631, 0.7379], ["O", 0.3497, 0.8139, 0.5186], ["O", 0.5279, 0.8446, 0.445], ["O", 0.7476, 0.7908, 0.61], ["O", 0.3715, 0.4934, 0.5377], ["Hf", 0.9923, 0.2353, 0.6356], ["Hf", 0.9348, 0.8254, 0.3248], ["Hf", 0.791, 0.2672, 0.5377], ["Hf", 0.2399, 0.7071, 0.7699], ["O", 0.6672, 0.2955, 0.8266], ["O", 0.6058, 0.769, 0.7055], ["O", 0.1083, 0.7404, 0.7334], ["Hf", 0.2455, 0.6139, 0.3445], ["O", 0.2359, 0.0135, 0.408], ["Hf", 0.1569, 0.038, 0.5757], ["Hf", 0.1863, 0.5751, 0.6183], ["O", 0.6498, 0.0884, 0.7522], ["O", 0.6522, 0.2577, 0.4769], ["O", 0.7091, 0.7279, 0.3386], ["O", 0.2303, 0.2666, 0.82], ["O", 0.1591, 0.9792, 0.4949], ["Hf", 0.3458, 0.074, 0.6742], ["O", 0.9658, 0.2398, 0.8034], ["O", 0.1539, 0.9769, 0.8522], ["Hf", 0.2686, 0.8727, 0.4558], ["O", 0.3749, 0.6893, 0.5952], ["B", 0.8257, 0.7125, 0.4388], ["O", 0.7842, 0.389, 0.7051], ["O", 0.6898, 0.6566, 0.4295], ["O", 0.3465, 0.0553, 0.5776], ["O", 0.7983, 0.4874, 0.4071], ["O", 0.575, 0.7907, 0.2513], ["O", 0.4411, 0.0728, 0.7554], ["B", 0.6278, 0.6969, 0.585], ["O", 0.5353, 0.24, 0.6723], ["O", 0.8081, 0.0676, 0.4304], ["O", 0.8978, 0.9832, 0.757], ["O", 0.1391, 0.6658, 0.2963], ["O", 0.8616, 0.9628, 0.3051], ["Hf", 0.6945, 0.3856, 0.6252], ["O", 0.8896, 0.9351, 0.5219], ["Hf", 0.9821, 0.6372, 0.5345], ["Hf", 0.6536, 0.8666, 0.3202], ["O", 0.3246, 0.2403, 0.2663], ["O", 0.1832, 0.3935, 0.6214], ["O", 0.9223, 0.7671, 0.4009], ["O", 0.0797, 0.4954, 0.5363], ["B", 0.6534, 0.6261, 0.3764], ["O", 0.069, 0.1986, 0.7089], ["Hf", 0.4689, 0.7981, 0.669], ["O", 0.3315, 0.8034, 0.3936], ["O", 0.0087, 0.5254, 0.6671], ["O", 0.0938, 0.1865, 0.3101], ["O", 0.4801, 0.3437, 0.4615], ["O", 0.8588, 0.7156, 0.4939], ["Hf", 0.705, 0.6802, 0.6826], ["Hf", 0.1736, 0.3488, 0.7662], ["Hf", 0.6125, 0.3378, 0.4057], ["O", 0.098, 0.5371, 0.396], ["Hf", 0.0025, 0.1792, 0.4317], ["Hf", 0.6175, 0.2779, 0.7501], ["O", 0.2795, 0.1953, 0.6377], ["O", 0.6658, 0.3969, 0.2655], ["B", 0.5776, 0.2107, 0.8654], ["Hf", 0.0122, 0.715, 0.6654], ["O", 0.4693, 0.7243, 0.3557], ["O", 0.4447, 0.1727, 0.8644], ["B", 0.0518, 0.4005, 0.4976], ["O", 0.2462, 0.7884, 0.8387], ["O", 0.9275, 0.3409, 0.4697], ["O", 0.45, 0.2479, 0.3491], ["O", 0.1137, 0.7013, 0.5965], ["Hf", 0.4726, 0.2229, 0.5241], ["O", 0.3384, 0.6382, 0.2553], ["O", 0.8072, 0.5868, 0.6401], ["Hf", 0.4272, 0.6872, 0.5061], ["O", 0.5936, 0.9128, 0.6069], ["B", 0.9011, 0.394, 0.6797], ["O", 0.4145, 0.9451, 0.6502], ["B", 0.4701, 0.6572, 0.252], ["O", 0.6058, 0.1935, 0.5761], ["B", 0.0996, 0.3009, 0.3297], ["B", 0.9083, 0.8296, 0.5279], ["O", 0.5482, 0.5887, 0.6184], ["Hf", 0.0376, 0.006, 0.7007], ["O", 0.5973, 0.493, 0.7178], ["O", 0.2194, 0.2608, 0.4051], ["Hf", 0.7819, 0.9793, 0.5771], ["B", 0.5105, 0.0018, 0.7545], ["O", 0.1895, 0.5198, 0.7884], ["O", 0.3558, 0.4186, 0.7199], ["O", 0.2805, 0.6525, 0.6896], ["Hf", 0.9071, 0.4068, 0.3808], ["O", 0.6718, 0.0464, 0.5222], ["O", 0.9891, 0.2727, 0.3646], ["O", 0.5332, 0.372, 0.5817], ["O", 0.8113, 0.4552, 0.5491], ["O", 0.9887, 0.819, 0.5669], ["O", 0.9107, 0.1829, 0.5592], ["O", 0.1221, 0.334, 0.4863], ["O", 0.8163, 0.0638, 0.66], ["O", 0.8454, 0.3185, 0.623], ["O", 0.0965, 0.7128, 0.4734], ["O", 0.9379, 0.6815, 0.2845], ["O", 0.5695, 0.9595, 0.3633], ["O", 0.4885, 0.5505, 0.2587], ["B", 0.465, 0.4097, 0.7353], ["O", 0.7046, 0.2299, 0.3823], ["Hf", 0.3248, 0.3853, 0.4668], ["O", 0.3596, 0.5638, 0.4422], ["O", 0.4562, 0.3067, 0.7676], ["O", 0.9478, 0.3138, 0.7051], ["Hf", 0.8437, 0.1123, 0.741], ["H", 0.2615, 0.25, 0.2433], ["H", 0.9437, 0.0563, 0.3029], ["H", 0.7599, 0.4228, 0.273], ["H", 0.3307, 0.7124, 0.2402], ["H", 0.2165, 0.8466, 0.8546], ["H", 0.9497, 0.3084, 0.8185], ["H", 0.7211, 0.1947, 0.8997], ["H", 0.0575, 0.9261, 0.8486]]}, "definitions": "The barrier for holes is the channel's valence edge less the insulator's, and that for electrons is the insulator's conduction edge less the channel's. By our own rule, the glass's valence edge passes over one filled level for every 20 anions, which in oxides usually puts it 0.2 to 0.7 eV under the highest, and with nitrogen can put it further. Its conduction edge passes over up to as many empty levels that are spread over fewer than ten atoms.", "run_times": ["r²SCAN and HSE06 on the channel in our DFT code, 2 runs (3 to 12 atoms): 24 to 45 s each on 16 vCPUs (AMD EPYC, Intel Xeon).", "melt, quench and vibrations of the glass with PET-MAD, 6 runs (114 atoms): 2,538 to 2,713 s each on 4 vCPUs (AMD EPYC).", "r²SCAN relaxation of the glass in our DFT code, 6 runs (114 atoms): 170 to 969 s each on 16 vCPUs (AMD EPYC, Intel Xeon).", "levels of the glass in our DFT code, once with HSE06 and twice with dielectric-dependent PBE0, 6 runs (114 atoms): 505 to 909 s each on 16 vCPUs (AMD EPYC, Intel Xeon).", "melt and quench of the film with PET-MAD, 16 runs (143 atoms): 2,099 to 2,759 s each on 4 vCPUs (AMD EPYC).", "relaxation of the sheet on the film with PET-MAD and D3, 16 runs (179 atoms): 391 to 828 s each on 4 vCPUs (AMD EPYC, Intel Xeon).", "r²SCAN+rVV10 relaxation of the stack in our DFT code, 16 runs (179 atoms): 109 to 521 s each on 16 vCPUs (AMD EPYC, Intel Xeon)."]}